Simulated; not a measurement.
{"material": "amorphous Al₇₄P₂₆ oxide", "family": "silicate glasses and oxynitrides", "design": {"base": "Al", "second": "P", "second_percent": 26, "third": null, "third_percent": 0, "fourth": null, "fourth_percent": 0, "nitrogen": 0}, "nominal_atomic_percent": {"Al": 26.81, "O": 63.77, "P": 9.42}, "method": "One cell of this glass, which learned potentials quenched from the melt and DFT then relaxed. One cell's values scatter about the glass's. Springs kept the hot anions from pairing. So fast a quench leaves more disorder than a real glass has, and the composition may really crystallise or unmix. VASP then calculated the cells in r²SCAN+rVV10 at one k-point, without spin. A cell counts as relaxed if no force is over 0.15 eV/Å. A learned potential proposes how the ions follow a strain or a field, and directions in which it slides are pinned. That can leave one cell's modulus a fifth too high. The moduli are Voigt's averages, an upper bound. Neighbours are counted within 1.32 times the cation's usual distance to its three nearest anions, and their means are over the cations. The mean bond length averages each kind of bond's median. The formation energy is from the elements' crystals and molecules, whose runs had their own cutoff and k-meshes, with no correction. The electrons' responses are plain r²SCAN's. The spectrum is of independent electrons on a finer mesh, with the empty bands raised by HSE06's shift. Tauc's line is fitted where α is 30,000 to 200,000 per cm, and no gap is given where it ends well below the cells' lowest transitions. The index is at 633 nm, from ε∞ in a finite field, with that spectrum's dispersion.", "check_against_measurements": {"summary": "Against measurements on dense films and bulk glasses of oxides and oxynitrides, this method's mean error, and its root-mean-square error in a change, were: density 1% low and 5% (45 cases); Young's modulus 18% low and 21% (29 cases); index 1% high and 3% (34 cases); dielectric constant κ 3% low and 37% (76 cases); Tauc gap 13% low and 23% (31 cases, and 1 with no value). Over amorphous materials of all sorts, they were 1% high and 2% for 50 bond lengths, and 1% high and 13% for 53 coordination numbers. No formation energy or thermal conductivity was compared.", "properties": {"density": {"bar": "met", "least_change_taken_as_resolved": "12%"}, "Young's modulus": {"bar": "missed, with an error in a change of 21% (23% among films), against a bar of 11% and 64% for predicting no change", "least_change_taken_as_resolved": "26%"}, "refractive index": {"bar": "missed, with an error in a change of 4.1% among films, against a bar of 3.5% and 19% for predicting no change", "least_change_taken_as_resolved": "7%"}, "dielectric constant κ": {"bar": "missed, with an error in a change of 37% (45% among films), against a bar of 15% and 90% for predicting no change", "least_change_taken_as_resolved": "45%"}, "Tauc gap": {"bar": "missed, with an error in a change of 23%, against a bar of 9% and 39% for predicting no change", "least_change_taken_as_resolved": "26%"}, "mean bond length": {"bar": "missed, with an error in a change of 2.7% among films, against a bar of 2% and 22% for predicting no change", "least_change_taken_as_resolved": "4%"}, "mean coordination number": {"bar": "missed, with an error in a change of 13% (15% among films), against a bar of 10% and 69% for predicting no change", "least_change_taken_as_resolved": "17%"}}}, "atoms_in_the_cell": {"Al": 26, "O": 64, "P": 10}, "density_g_per_cm3": 2.961, "youngs_modulus_gpa": 120.157, "mean_coordination": 4.417, "mean_bond_length_angstrom": 1.74, "formation_energy_ev_per_atom": -2.96, "bulk_modulus_gpa": 86.626, "shear_modulus_gpa": 47.35, "failures": [], "structure_from_the_learned_potential": {"cubic_cell_side_angstrom": 10.425, "positions_angstrom": {"Al": [[2.136, 8.568, 1.743], [3.385, 3.003, 3.922], [8.71, 2.76, 4.652], [4.624, 1.744, 9.184], [5.931, 4.073, 4.269], [4.153, 0.256, 2.714], [7.176, 7.106, 1.859], [9.659, 4.581, 6.459], [1.462, 5.359, 7.976], [6.938, 10.144, 1.682], [9.39, 2.123, 1.545], [1.89, 1.2, 1.46], [5.722, 2.184, 6.29], [3.082, 4.385, 6.088], [4.356, 7.364, 6.007], [1.198, 1.751, 6.205], [1.432, 6.556, 5.028], [8.609, 8.395, 6.929], [9.562, 7.874, 2.977], [10.07, 10.089, 1.016], [1.782, 0.371, 8.862], [10.203, 4.555, 10.197], [9.941, 2.591, 8.435], [9.61, 5.039, 3.135], [4.577, 4.314, 8.871], [5.512, 2.865, 1.343]], "O": [[5.687, 1.11, 1.909], [9.242, 8.852, 10.301], [4.468, 3.129, 10.312], [4.527, 3.694, 5.294], [4.07, 9.042, 6.529], [9.593, 9.05, 4.275], [1.974, 3.025, 0.964], [2.635, 0.605, 6.49], [6.685, 5.569, 4.662], [3.009, 4.487, 7.819], [9.25, 4.52, 4.756], [9.035, 9.999, 6.424], [1.166, 9.394, 8.029], [6.761, 6.493, 0.287], [8.347, 0.197, 8.957], [8.603, 0.979, 4.375], [9.828, 2.752, 6.334], [2.879, 10.113, 1.587], [5.114, 7.854, 4.535], [0.317, 6.523, 3.688], [0.491, 0.58, 5.109], [4.855, 0.907, 5.452], [1.399, 8.154, 5.81], [1.417, 5.491, 9.822], [9.909, 2.816, 10.344], [4.976, 3.591, 2.888], [3.952, 5.881, 9.667], [10.364, 4.37, 8.307], [7.701, 7.509, 5.747], [3.414, 0.613, 9.254], [6.94, 2.901, 5.125], [0.949, 1.699, 8.01], [8.625, 6.338, 2.474], [8.007, 5.318, 6.867], [4.931, 2.816, 7.778], [3.232, 7.685, 2.852], [3.364, 9.951, 4.251], [5.666, 6.398, 6.767], [8.955, 3.265, 2.807], [10.061, 7.532, 7.437], [2.223, 2.983, 5.415], [0.892, 5.333, 6.248], [2.019, 7.063, 7.94], [6.86, 3.991, 0.92], [6.718, 0.971, 7.196], [0.385, 8.68, 1.93], [3.158, 6.107, 5.449], [8.628, 5.199, 10.05], [6.304, 4.76, 9.024], [6.301, 1.388, 9.632], [7.853, 8.668, 2.33], [0.362, 4.788, 1.603], [8.455, 0.634, 1.274], [8.179, 2.565, 8.421], [5.528, 6.757, 2.404], [2.811, 5.397, 1.367], [2.122, 4.169, 3.281], [0.282, 1.109, 2.163], [3.136, 1.717, 2.814], [5.242, 9.219, 2.482], [6.732, 9.336, 0.054], [7.629, 8.334, 8.384], [2.442, 7.625, 0.269], [0.976, 0.332, 10.422]], "P": [[1.072, 8.095, 7.313], [2.709, 6.184, 10.423], [7.95, 9.182, 9.595], [7.338, 1.321, 8.524], [3.705, 10.306, 5.696], [9.541, 10.371, 5.008], [7.119, 5.085, 10.26], [7.029, 6.163, 6.042], [4.744, 7.858, 3.082], [1.826, 4.252, 1.814]]}}, "structure_relaxed_by_dft": {"cubic_cell_side_angstrom": 10.451, "positions_angstrom": {"Al": [[2.139, 8.589, 1.74], [3.391, 3.013, 3.93], [8.735, 2.769, 4.662], [4.636, 1.762, 9.197], [5.949, 4.078, 4.27], [4.16, 0.26, 2.715], [7.205, 7.127, 1.865], [9.677, 4.581, 6.476], [1.458, 5.366, 8.001], [6.955, 10.175, 1.688], [9.418, 2.126, 1.553], [1.891, 1.199, 1.465], [5.734, 2.199, 6.296], [3.107, 4.388, 6.11], [4.369, 7.381, 6.017], [1.202, 1.752, 6.217], [1.429, 6.563, 5.055], [8.621, 8.416, 6.954], [9.597, 7.893, 2.989], [10.093, 10.112, 1.022], [1.785, 0.371, 8.89], [10.226, 4.563, 10.226], [9.977, 2.594, 8.471], [9.638, 5.056, 3.152], [4.584, 4.337, 8.897], [5.52, 2.88, 1.345]], "O": [[5.698, 1.12, 1.905], [9.259, 8.888, 10.324], [4.485, 3.14, 10.332], [4.544, 3.701, 5.299], [4.09, 9.066, 6.523], [9.618, 9.083, 4.271], [1.979, 3.026, 0.981], [2.637, 0.598, 6.486], [6.697, 5.574, 4.682], [3.018, 4.506, 7.842], [9.273, 4.536, 4.769], [9.043, 10.013, 6.424], [1.198, 9.414, 8.051], [6.807, 6.51, 0.29], [8.353, 0.201, 8.972], [8.635, 0.984, 4.384], [9.861, 2.756, 6.335], [2.884, 10.137, 1.591], [5.112, 7.846, 4.532], [0.322, 6.54, 3.706], [0.488, 0.568, 5.137], [4.866, 0.911, 5.477], [1.402, 8.161, 5.84], [1.413, 5.495, 9.85], [9.942, 2.82, 10.378], [4.985, 3.602, 2.889], [3.949, 5.888, 9.707], [10.395, 4.366, 8.329], [7.724, 7.515, 5.774], [3.419, 0.635, 9.275], [6.955, 2.904, 5.126], [0.946, 1.688, 8.025], [8.651, 6.358, 2.489], [8.023, 5.319, 6.881], [4.948, 2.839, 7.791], [3.249, 7.715, 2.84], [3.388, 9.98, 4.256], [5.682, 6.412, 6.775], [8.987, 3.272, 2.816], [10.079, 7.58, 7.466], [2.236, 2.991, 5.437], [0.876, 5.353, 6.276], [2.001, 7.071, 7.976], [6.868, 4.004, 0.913], [6.749, 0.999, 7.197], [0.386, 8.699, 1.928], [3.159, 6.116, 5.478], [8.642, 5.183, 10.053], [6.31, 4.786, 9.051], [6.316, 1.398, 9.629], [7.873, 8.695, 2.333], [0.36, 4.791, 1.613], [8.477, 0.641, 1.276], [8.218, 2.564, 8.444], [5.549, 6.793, 2.394], [2.799, 5.398, 1.37], [2.122, 4.172, 3.29], [0.283, 1.108, 2.168], [3.143, 1.721, 2.822], [5.261, 9.252, 2.501], [6.753, 9.373, 0.057], [7.649, 8.367, 8.413], [2.427, 7.624, 0.283], [0.974, 0.327, 10.449]], "P": [[1.074, 8.116, 7.343], [2.703, 6.188, 0.006], [7.966, 9.219, 9.621], [7.36, 1.333, 8.53], [3.716, 10.335, 5.702], [9.564, 10.394, 5.017], [7.137, 5.097, 10.282], [7.047, 6.169, 6.059], [4.758, 7.884, 3.079], [1.821, 4.253, 1.825]]}}, "run_times": ["melt and quench on the learned potential PET-MAD-S 1.6 (with VASP's single points, to correct its pressure), 6 runs (99 to 100 atoms): 3,727 to 7,573 s each on 4 vCPUs (AMD EPYC, Intel Xeon).", "r²SCAN+rVV10 relaxation in VASP, 6 runs (99 to 100 atoms): 205 to 643 s each on 16 vCPUs (AMD EPYC, Intel Xeon).", "r²SCAN response to a field in VASP, 4 runs (99 to 100 atoms): 425 to 1,529 s each on 16 vCPUs (AMD EPYC, Intel Xeon).", "r²SCAN+rVV10 force constants in VASP, 4 runs (99 to 100 atoms): 342 to 653 s each on 16 vCPUs (AMD EPYC, Intel Xeon).", "r²SCAN+rVV10 elastic constants in VASP, 6 runs (99 to 100 atoms): 582 to 946 s each on 16 vCPUs (AMD EPYC, Intel Xeon).", "HSE06 levels in VASP, 4 runs (99 to 100 atoms): 113 to 148 s each on 16 vCPUs (AMD EPYC).", "r²SCAN optical spectrum in VASP, 4 runs (99 to 100 atoms): 308 to 671 s each on 16 vCPUs (AMD EPYC, Intel Xeon).", "r²SCAN response to a field in VASP (again, by damped steps, as the Born charges had missed their sum rule) (100 atoms): 1,189 s on 16 vCPUs (AMD EPYC)."]}